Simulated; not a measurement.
{"series": "Knocking atoms off bare Mo(110), then modified (added Cl: 12 in the cell, or 14.3 per nm²), along the normal", "what_changes": "the kicked atoms", "about": "These values are gathered from the members' own records, and the series may have further members that aren't given here. A pair of members is compared in the methods that have both. The methods disagree on it if two put it in opposite orders, each by more than any stated margin, and it's otherwise too close to tell if one is within that margin. Signs are counted likewise. A percentage is null where the mean size is within the margin. Agreement between methods doesn't show that they're right.", "quantities": [{"quantity": "the frozen removal energy, in eV", "methods_and_checks": ["In VASP, on few k-points. The energy to take the kicked atoms far away with every atom frozen, theirs and the slab's, as single points on the r²SCAN structure. The slab and the free atoms are each neutral, and each the lowest that a few starting spins led to. The other methods start from r²SCAN's electronic states, and only rVV10 has long-range dispersion. Nothing relaxes, so it's more than a desorption energy. It can't be measured."], "members": [{"member": "Cl from atom 53, with 1 bond to Mo", "r²SCAN": 3.48, "r²SCAN+rVV10": 3.59, "PBEsol": 3.92, "RPBE": 3.3}, {"member": "Cl from atom 66, with 2 bonds to Mo", "r²SCAN": 3.7, "r²SCAN+rVV10": 3.94, "PBEsol": 4.14, "RPBE": 3.05}], "agreement": {"margin": 0.1, "all methods": {"on_each_member's_sign": {"agree": 2, "disagree": 0}, "on_each_pair's_order": {"agree": 0, "disagree": 1}}, "r²SCAN+rVV10 against r²SCAN": {"on_each_member's_sign": {"agree": 2, "disagree": 0}, "on_each_pair's_order": {"agree": 1, "disagree": 0}, "mean_difference": 0.175, "mean_absolute_difference_as_percent_of_the_mean_size": 4.9, "mean_absolute_difference_in_changes_between_members_as_percent_of_their_mean_size": 59.1}, "PBEsol against r²SCAN": {"on_each_member's_sign": {"agree": 2, "disagree": 0}, "on_each_pair's_order": {"agree": 1, "disagree": 0}, "mean_difference": 0.44, "mean_absolute_difference_as_percent_of_the_mean_size": 12.3, "mean_absolute_difference_in_changes_between_members_as_percent_of_their_mean_size": 0.0}, "RPBE against r²SCAN": {"on_each_member's_sign": {"agree": 2, "disagree": 0}, "on_each_pair's_order": {"agree": 0, "disagree": 1}, "mean_difference": -0.415, "mean_absolute_difference_as_percent_of_the_mean_size": 11.6, "mean_absolute_difference_in_changes_between_members_as_percent_of_their_mean_size": 213.6}}}]}